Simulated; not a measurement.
{"material": "HfMo₂ on GaP(001)", "family": "metallic compounds on III–V and II–VI semiconductors", "design": {"semiconductor": "GaP", "face": "(001)", "contact": "HfMo2"}, "name": "HfMo₂ on GaP(001)", "semiconductor": "GaP", "semiconductor_face": "(001)", "contact": "HfMo2", "contact_structure": "relaxed from COD 1522747", "contact_space_group": "Fd-3m", "spin": "none, so any magnetic order is left out", "terminating_element": null, "segregated_element": null, "method": "Periodic cells of alternating semiconductor and contact, each with two interfaces and its own orientation of the contact, which takes the strain. The learned potential PET-MAD chose each cell's endings and arrangement. Our DFT code then relaxed all but the semiconductor's middle in r²SCAN (PAW, 480 eV). A barrier joins r²SCAN's Fermi level to the bulk's HSE06 band edges through the electrostatic potential in that middle, with spin–orbit coupling in the valence edge. It and the interface energy are means of the cell's two interfaces. The interface energy is against the bulk semiconductor and the strained contact, whose strain energy is the learned potential's, at the chemical potentials given, which are in the middle of any range that is left free, and against the pure element for any added atoms. That with no reservoir has each cell at the potentials that favour it least, of those that the two crystals allow. A relaxation has settled once its forces are under 0.12 eV/Å and the next step promises under 0.03 eV, or once they are under 0.35 eV/Å and two steps have gained under 0.03 eV.", "check_against_measurements": {"summary": "This method failed its comparison with measurements on such contacts. Against 47 published barriers of cleanly laid contacts on III–V crystals, nearly all pure metals and two on an antimony-covered face, it was 0.30 eV off (root mean square), and 0.19 eV too low on average. The difference between two contacts on one crystal was 0.22 eV off, which is worse than the 0.17 eV of predicting none, though the difference between two semiconductors under one metal did beat that. These compounds, the ordered alloys and interface energies are unchecked. So these values are this method's, and aren't known to be a real contact's.", "properties": {}}, "notes": ["every interface is clean and at 0 K; the search lets the outer 3 to 4 Å of each crystal mix, which for a reactive metal can take up most or all of the contact, as that may be only 11 Å thick", "the search is short and can miss the lowest arrangement, and the barriers have no image lowering or band bending", "the k-mesh is shifted to leave out the zone's centre, so states at a band's very edge aren't sampled; a negative barrier means that the Fermi level lies in the band, and its size is rough", "VASP supplied the band edges' small steps from the k-mesh to the true extrema, and the spin–orbit shift"], "caution": "Some of these results are doubtful; see the notes after them.", "electron_barrier_eV": 1.09, "hole_barrier_eV": 1.14, "hse06_band_gap_eV": 2.23, "interface_energy_J_per_m2": 0.21, "interface_energy_with_no_reservoir_J_per_m2": 0.66, "values_are": "means over the cells", "cells_without_a_result": 0, "barrier_standard_error_eV": 0.17, "barrier_standard_error_is": "from the difference between a cell's two interfaces", "chemical_potentials_against_the_elements_eV": {"Ga": -0.53, "P": -0.53, "Hf": -0.25, "Mo": -0.13}, "cells": [{"contact_face": "(100)", "contact_strains_percent": [2.1, 2.1], "area_angstrom2": 59.4, "formula": "Ga31Hf17Mo24P36", "electron_barrier_eV": 0.97, "hole_barrier_eV": 1.26, "interface_energy_J_per_m2": 0.02, "rough_electron_barriers_at_the_semiconductors_upper_and_lower_faces_from_the_field_in_its_middle_eV": [1.29, 0.65], "k_mesh": [4, 4, 1], "largest_force_eV_per_angstrom": 0.101, "relaxation_settled": true, "thickest_mixed_layer_angstrom": 0.7, "contact_atoms": 41, "contact_atoms_over_3.6_angstrom_from_the_semiconductors": 22, "structure_from_the_learned_potential": {"lattice_angstrom": [[7.707, 0.0, 0.0], [0.0, 7.707, 0.0], [0.479, -2.539, 35.193]], "species": ["Mo", "Mo", "Mo", "Mo", "Hf", "Hf", "Mo", "Mo", "Mo", "Mo", "Hf", "Hf", "P", "P", "P", "P", "Hf", "Hf", "Ga", "Ga", "Ga", "Ga", "P", "P", "P", "P", "Ga", "Ga", "Ga", "Ga", "P", "P", "P", "P", "Ga", "Ga", "Ga", "Ga", "P", "P", "P", "P", "Ga", "Ga", "Ga", "Ga", "P", "P", "P", "P", "Ga", "Ga", "Ga", "Ga", "P", "P", "P", "P", "Ga", "Ga", "Ga", "Ga", "P", "P", "P", "P", "Ga", "Ga", "Ga", "Ga", "P", "P", "P", "P", "Ga", "Ga", "Ga", "Hf", "P", "P", "P", "P", "Hf", "Hf", "Mo", "Mo", "Mo", "Mo", "Hf", "Hf", "Mo", "Mo", "Mo", "Mo", "Hf", "Hf", "Mo", "Mo", "Mo", "Mo", "Hf", "Hf", "Mo", "Mo", "Mo", "Mo", "Hf", "Hf"], "cartesian_positions_angstrom": [[4.732, 3.89, -14.413], [0.88, 0.036, -14.414], [6.658, 1.972, -14.412], [2.804, 5.825, -14.414], [7.685, 4.811, -13.564], [3.83, 0.956, -13.564], [4.77, 5.841, -12.593], [0.916, 1.987, -12.592], [2.811, 3.872, -12.51], [6.666, 0.019, -12.51], [1.786, 6.828, -11.697], [5.637, 2.977, -11.695], [6.84, 5.576, -11.14], [2.985, 1.721, -11.139], [3.672, 5.178, -10.487], [7.521, 1.328, -10.486], [4.845, -0.012, -10.404], [0.99, 3.842, -10.404], [1.813, 5.981, -8.911], [5.663, 2.126, -8.908], [5.725, 5.51, -8.922], [1.87, 1.658, -8.922], [1.922, 3.849, -7.628], [5.775, -0.005, -7.628], [1.986, -0.019, -7.36], [5.84, 3.835, -7.36], [3.824, 3.853, -6.134], [3.958, 0.004, -6.093], [0.105, 3.858, -6.093], [-0.03, -0.001, -6.134], [3.854, 5.781, -4.769], [3.854, 1.927, -4.769], [0.0, 5.781, -4.769], [0.0, 1.927, -4.769], [5.781, 1.927, -3.406], [5.781, 5.781, -3.406], [1.927, 1.927, -3.406], [1.927, 5.781, -3.406], [5.781, 3.854, -2.044], [5.781, 0.0, -2.044], [1.927, 3.854, -2.044], [1.927, 0.0, -2.044], [0.0, 0.0, -0.681], [0.0, 3.854, -0.681], [3.854, 0.0, -0.681], [3.854, 3.854, -0.681], [0.0, 1.927, 0.681], [0.0, 5.781, 0.681], [3.854, 1.927, 0.681], [3.854, 5.781, 0.681], [1.927, 5.781, 2.044], [1.927, 1.927, 2.044], [5.781, 5.781, 2.044], [5.781, 1.927, 2.044], [1.927, 0.0, 3.406], [1.927, 3.854, 3.406], [5.781, 0.0, 3.406], [5.781, 3.854, 3.406], [3.854, 3.854, 4.769], [3.854, 0.0, 4.769], [7.708, 3.854, 4.769], [7.708, 0.0, 4.769], [3.822, 5.774, 6.146], [3.833, 1.934, 6.117], [7.729, 5.782, 6.137], [7.725, 1.922, 6.144], [5.763, 1.956, 7.437], [5.784, 5.794, 7.437], [1.946, 1.868, 7.529], [1.912, 5.845, 7.565], [5.698, 0.021, 8.763], [1.859, 3.83, 8.87], [5.779, 3.871, 8.833], [2.179, 0.021, 9.005], [0.063, 0.051, 9.818], [3.807, 3.758, 10.116], [-0.014, 3.69, 10.28], [5.233, 7.248, 11.26], [7.689, 5.927, 11.431], [3.886, 1.798, 11.436], [7.374, 1.573, 11.898], [3.544, 5.41, 11.968], [2.142, 0.146, 12.363], [6.088, 4.157, 12.603], [1.392, 5.108, 13.342], [3.232, 3.24, 13.347], [5.298, 1.322, 13.417], [7.103, 7.118, 13.507], [0.473, 2.319, 14.332], [4.293, 6.199, 14.389], [3.267, 1.322, 15.202], [1.38, 7.098, 15.223], [7.15, 5.158, 15.245], [5.214, 3.238, 15.25], [2.361, 4.228, 16.141], [6.211, 0.393, 16.193], [5.236, 5.181, 17.079], [1.384, 1.336, 17.072], [3.299, 7.122, 17.068], [7.173, 3.262, 17.072], [4.274, 2.303, 18.005], [0.429, 6.155, 18.008], [3.306, 5.192, 18.927], [7.162, 1.339, 18.934], [5.235, 7.12, 18.941], [1.386, 3.269, 18.935], [6.211, 4.222, 19.846], [2.357, 0.368, 19.847]]}, "structure_relaxed_in_r2scan": {"lattice_angstrom": [[7.707, 0.0, 0.0], [0.0, 7.707, 0.0], [0.479, -2.52, 35.225]], "species": ["Mo", "Mo", "Mo", "Mo", "Hf", "Hf", "Mo", "Mo", "Mo", "Mo", "Hf", "Hf", "P", "P", "P", "P", "Hf", "Hf", "Ga", "Ga", "Ga", "Ga", "P", "P", "P", "P", "Ga", "Ga", "Ga", "Ga", "P", "P", "P", "P", "Ga", "Ga", "Ga", "Ga", "P", "P", "P", "P", "Ga", "Ga", "Ga", "Ga", "P", "P", "P", "P", "Ga", "Ga", "Ga", "Ga", "P", "P", "P", "P", "Ga", "Ga", "Ga", "Ga", "P", "P", "P", "P", "Ga", "Ga", "Ga", "Ga", "P", "P", "P", "P", "Ga", "Ga", "Ga", "Hf", "P", "P", "P", "P", "Hf", "Hf", "Mo", "Mo", "Mo", "Mo", "Hf", "Hf", "Mo", "Mo", "Mo", "Mo", "Hf", "Hf", "Mo", "Mo", "Mo", "Mo", "Hf", "Hf", "Mo", "Mo", "Mo", "Mo", "Hf", "Hf"], "cartesian_positions_angstrom": [[4.758, 3.868, -14.445], [0.899, 0.011, -14.444], [6.677, 1.943, -14.448], [2.826, 5.796, -14.451], [7.717, 4.776, -13.585], [3.866, 0.921, -13.58], [4.783, 5.79, -12.615], [0.931, 1.942, -12.624], [2.844, 3.842, -12.528], [6.695, -0.014, -12.524], [1.835, 6.791, -11.705], [5.697, 2.933, -11.703], [6.824, 5.509, -11.152], [2.967, 1.657, -11.15], [3.663, 5.161, -10.477], [7.52, 1.307, -10.477], [4.866, -0.002, -10.453], [1.017, 3.85, -10.452], [1.736, 5.97, -8.909], [5.592, 2.115, -8.909], [5.667, 5.57, -8.922], [1.813, 1.718, -8.92], [1.903, 3.876, -7.6], [5.757, 0.021, -7.601], [1.97, -0.007, -7.4], [5.824, 3.846, -7.4], [3.816, 3.858, -6.154], [3.934, 0.0, -6.11], [0.079, 3.855, -6.11], [-0.038, 0.004, -6.154], [3.854, 5.781, -4.769], [3.854, 1.927, -4.769], [0.0, 5.781, -4.769], [0.0, 1.927, -4.769], [5.781, 1.927, -3.406], [5.781, 5.781, -3.406], [1.927, 1.927, -3.406], [1.927, 5.781, -3.406], [5.781, 3.854, -2.044], [5.781, 0.0, -2.044], [1.927, 3.854, -2.044], [1.927, 0.0, -2.044], [0.0, 0.0, -0.681], [0.0, 3.854, -0.681], [3.854, 0.0, -0.681], [3.854, 3.854, -0.681], [0.0, 1.927, 0.681], [0.0, 5.781, 0.681], [3.854, 1.927, 0.681], [3.854, 5.781, 0.681], [1.927, 5.781, 2.044], [1.927, 1.927, 2.044], [5.781, 5.781, 2.044], [5.781, 1.927, 2.044], [1.927, 0.0, 3.406], [1.927, 3.854, 3.406], [5.781, 0.0, 3.406], [5.781, 3.854, 3.406], [3.854, 3.854, 4.769], [3.854, 0.0, 4.769], [7.708, 3.854, 4.769], [7.708, 0.0, 4.769], [3.819, 5.777, 6.134], [3.827, 1.933, 6.109], [7.726, 5.783, 6.123], [7.716, 1.922, 6.138], [5.751, 1.939, 7.454], [5.782, 5.795, 7.442], [1.939, 1.859, 7.535], [1.904, 5.849, 7.569], [5.682, 0.008, 8.782], [1.838, 3.834, 8.865], [5.746, 3.871, 8.814], [2.191, 0.014, 8.988], [0.065, 0.079, 9.825], [3.785, 3.747, 10.14], [-0.056, 3.707, 10.26], [5.246, 7.241, 11.322], [7.705, 5.948, 11.424], [3.892, 1.786, 11.414], [7.42, 1.644, 11.882], [3.592, 5.407, 11.972], [2.174, 0.141, 12.358], [6.121, 4.184, 12.599], [1.419, 5.121, 13.349], [3.256, 3.234, 13.346], [5.308, 1.332, 13.39], [7.122, 7.122, 13.516], [0.468, 2.296, 14.384], [4.296, 6.184, 14.423], [3.291, 1.317, 15.222], [1.389, 7.087, 15.234], [7.171, 5.154, 15.257], [5.206, 3.233, 15.26], [2.367, 4.221, 16.157], [6.208, 0.381, 16.205], [5.239, 5.174, 17.096], [1.39, 1.332, 17.095], [3.316, 7.104, 17.089], [7.177, 3.244, 17.091], [4.282, 2.296, 18.023], [0.44, 6.148, 18.019], [3.324, 5.199, 18.951], [7.182, 1.341, 18.952], [5.242, 7.1, 18.959], [1.398, 3.253, 18.957], [6.23, 4.208, 19.86], [2.374, 0.36, 19.859]]}}, {"contact_face": "(111)", "contact_strains_percent": [2.1, -1.7], "area_angstrom2": 74.3, "formula": "Ga40Hf21Mo31P44", "electron_barrier_eV": 1.21, "hole_barrier_eV": 1.02, "interface_energy_J_per_m2": 0.39, "rough_electron_barriers_at_the_semiconductors_upper_and_lower_faces_from_the_field_in_its_middle_eV": [1.12, 1.3], "depth_of_the_deepest_atom_whose_bonding_differs_from_the_bulks_angstrom": 4.2, "k_mesh": [6, 2, 1], "largest_force_eV_per_angstrom": 0.1, "relaxation_settled": true, "thickest_mixed_layer_angstrom": 2.5, "contact_atoms": 52, "contact_atoms_over_3.6_angstrom_from_the_semiconductors": 24, "structure_from_the_learned_potential": {"lattice_angstrom": [[3.854, 3.854, 0.0], [-11.561, 7.707, 0.0], [-1.881, 1.25, 35.244]], "species": ["Hf", "Hf", "Hf", "Mo", "Mo", "Mo", "Hf", "Hf", "Hf", "P", "P", "P", "P", "Mo", "Mo", "Mo", "Mo", "Mo", "Ga", "Hf", "Ga", "Ga", "Hf", "P", "Ga", "P", "P", "P", "P", "Ga", "Ga", "Ga", "Ga", "Ga", "Ga", "P", "P", "P", "P", "P", "Ga", "Ga", "Ga", "Ga", "Ga", "P", "P", "P", "P", "P", "Ga", "Ga", "Ga", "Ga", "Ga", "P", "P", "P", "P", "P", "Ga", "Ga", "Ga", "Ga", "Ga", "P", "P", "P", "P", "P", "Ga", "Ga", "Ga", "Ga", "Ga", "P", "P", "P", "P", "P", "Ga", "Ga", "Ga", "Ga", "Ga", "P", "P", "P", "P", "P", "Ga", "Ga", "Ga", "Ga", "Hf", "P", "P", "P", "P", "P", "Hf", "Hf", "Hf", "Mo", "Mo", "Ga", "Hf", "Hf", "Hf", "Mo", "Mo", "Mo", "Mo", "Mo", "Mo", "Mo", "Mo", "Mo", "Hf", "Hf", "Hf", "Mo", "Mo", "Mo", "Hf", "Hf", "Hf", "Mo", "Mo", "Mo", "Mo", "Mo", "Mo", "Mo", "Mo", "Mo"], "cartesian_positions_angstrom": [[-1.72, 2.304, -13.825], [-8.177, 8.784, -13.693], [-3.106, 7.536, -13.718], [-6.057, 6.684, -13.146], [0.397, 0.208, -13.173], [-0.95, 5.305, -13.256], [1.268, 3.127, -12.641], [-5.274, 9.709, -12.517], [-4.041, 4.438, -12.585], [0.874, 5.493, -11.605], [-6.807, 5.304, -11.264], [-7.869, 10.205, -11.298], [-2.296, 6.269, -11.494], [-9.686, 8.445, -10.919], [-4.536, 7.205, -11.054], [-7.151, 7.782, -10.875], [-1.713, 3.811, -11.241], [-0.665, 1.17, -10.954], [0.007, 6.762, -9.586], [0.357, 3.715, -9.505], [-5.561, 9.126, -9.223], [-5.369, 5.91, -8.876], [-2.506, 5.56, -9.111], [-8.536, 7.408, -8.81], [1.062, 1.009, -8.31], [-5.596, 7.702, -7.363], [1.823, 3.413, -7.37], [-1.837, 3.756, -7.418], [-5.726, 3.842, -7.661], [-7.667, 11.582, -6.22], [-3.69, 7.723, -6.085], [-7.61, 7.702, -6.23], [0.006, 3.852, -6.0], [-3.886, 3.845, -6.14], [-1.59, 1.695, -8.553], [0.0, 1.927, -4.769], [-7.708, 5.781, -4.769], [-7.708, 9.634, -4.769], [0.0, 5.781, -4.769], [-3.854, 5.781, -4.769], [-5.781, 9.634, -3.406], [-1.927, 5.781, -3.406], [-5.781, 5.781, -3.406], [1.927, 1.927, -3.406], [-1.927, 1.927, -3.406], [-9.634, 7.708, -2.044], [-1.927, 7.708, -2.044], [-5.781, 7.708, -2.044], [1.927, 3.854, -2.044], [-1.927, 3.854, -2.044], [-3.854, 7.708, -0.681], [0.0, 3.854, -0.681], [-3.854, 3.854, -0.681], [-7.708, 7.708, -0.681], [3.854, 3.854, -0.681], [-7.708, 5.781, 0.681], [0.0, 5.781, 0.681], [-3.854, 5.781, 0.681], [-7.708, 9.634, 0.681], [0.0, 1.927, 0.681], [-1.927, 5.781, 2.044], [-9.634, 9.634, 2.044], [-1.927, 1.927, 2.044], [-5.781, 5.781, 2.044], [-5.781, 9.634, 2.044], [-1.927, 7.708, 3.406], [1.927, 3.854, 3.406], [-1.927, 3.854, 3.406], [-5.781, 7.708, 3.406], [-9.634, 7.708, 3.406], [0.0, 3.854, 4.769], [-7.708, 7.708, 4.769], [3.854, 3.854, 4.769], [-3.854, 3.854, 4.769], [-3.854, 7.708, 4.769], [-0.022, 5.792, 6.132], [-7.692, 9.616, 6.117], [-0.022, 1.928, 6.094], [-3.873, 5.79, 6.17], [-7.666, 5.774, 6.17], [1.911, 1.914, 7.402], [-1.935, 1.927, 7.453], [-5.764, 9.566, 7.483], [-1.936, 5.842, 7.51], [-5.76, 5.8, 7.616], [-9.743, 7.697, 8.721], [-1.871, 3.861, 8.784], [1.922, 3.821, 8.791], [-1.941, 7.701, 9.016], [-5.704, 7.744, 9.028], [-7.83, 7.858, 9.999], [-3.74, 3.714, 10.16], [0.033, 3.772, 10.159], [3.8, 3.842, 10.172], [-3.779, 7.799, 10.882], [0.654, 5.698, 11.533], [-8.206, 9.558, 11.578], [-3.41, 5.463, 11.762], [-0.063, 1.869, 11.731], [-8.082, 6.355, 11.805], [-10.606, 7.234, 12.948], [-5.795, 5.712, 13.013], [-0.867, 4.292, 12.969], [-3.821, 3.513, 13.217], [1.686, 2.384, 13.288], [-4.924, 8.504, 13.387], [-1.608, 1.398, 13.863], [-7.763, 8.044, 13.944], [-2.781, 6.65, 14.017], [-5.896, 9.867, 15.535], [-0.264, 5.924, 15.5], [0.41, 3.365, 15.511], [-8.478, 10.507, 15.529], [-2.214, 3.994, 15.526], [-7.276, 5.333, 15.6], [-10.42, 8.577, 15.553], [-4.724, 4.663, 15.573], [-5.345, 7.261, 15.628], [-1.502, 1.455, 17.14], [-7.895, 7.922, 17.218], [-2.787, 6.603, 17.212], [-7.078, 10.93, 17.75], [-5.77, 5.758, 17.799], [-0.642, 4.447, 17.683], [1.506, 2.333, 18.258], [-4.929, 8.786, 18.316], [-3.644, 3.591, 18.245], [-9.439, 7.506, 19.951], [-4.317, 6.162, 19.905], [0.874, 4.873, 19.87], [-0.426, 0.424, 19.925], [-6.866, 6.852, 19.956], [-1.699, 5.486, 19.845], [-7.506, 9.45, 19.932], [-6.228, 4.236, 19.913], [-1.047, 2.954, 19.865]]}, "structure_relaxed_in_r2scan": {"lattice_angstrom": [[3.854, 3.854, 0.0], [-11.561, 7.707, 0.0], [-1.869, 1.308, 35.305]], "species": ["Hf", "Hf", "Hf", "Mo", "Mo", "Mo", "Hf", "Hf", "Hf", "P", "P", "P", "P", "Mo", "Mo", "Mo", "Mo", "Mo", "Ga", "Hf", "Ga", "Ga", "Hf", "P", "Ga", "P", "P", "P", "P", "Ga", "Ga", "Ga", "Ga", "Ga", "Ga", "P", "P", "P", "P", "P", "Ga", "Ga", "Ga", "Ga", "Ga", "P", "P", "P", "P", "P", "Ga", "Ga", "Ga", "Ga", "Ga", "P", "P", "P", "P", "P", "Ga", "Ga", "Ga", "Ga", "Ga", "P", "P", "P", "P", "P", "Ga", "Ga", "Ga", "Ga", "Ga", "P", "P", "P", "P", "P", "Ga", "Ga", "Ga", "Ga", "Ga", "P", "P", "P", "P", "P", "Ga", "Ga", "Ga", "Ga", "Hf", "P", "P", "P", "P", "P", "Hf", "Hf", "Hf", "Mo", "Mo", "Ga", "Hf", "Hf", "Hf", "Mo", "Mo", "Mo", "Mo", "Mo", "Mo", "Mo", "Mo", "Mo", "Hf", "Hf", "Hf", "Mo", "Mo", "Mo", "Hf", "Hf", "Hf", "Mo", "Mo", "Mo", "Mo", "Mo", "Mo", "Mo", "Mo", "Mo"], "cartesian_positions_angstrom": [[-1.732, 2.265, -13.834], [-8.18, 8.703, -13.746], [-3.096, 7.482, -13.763], [-6.034, 6.651, -13.187], [0.414, 0.167, -13.203], [-0.955, 5.262, -13.27], [1.26, 3.074, -12.669], [-5.3, 9.664, -12.588], [-4.005, 4.426, -12.654], [0.867, 5.431, -11.592], [-6.841, 5.251, -11.393], [-7.895, 10.163, -11.362], [-2.272, 6.226, -11.494], [-9.674, 8.399, -10.996], [-4.482, 7.22, -11.094], [-7.061, 7.776, -10.935], [-1.67, 3.728, -11.235], [-0.64, 1.2, -10.912], [-0.066, 6.776, -9.738], [0.369, 3.688, -9.475], [-5.499, 9.091, -9.238], [-5.362, 6.012, -8.876], [-2.464, 5.534, -9.096], [-8.495, 7.39, -8.879], [1.027, 0.934, -8.39], [-5.629, 7.729, -7.297], [1.809, 3.342, -7.396], [-1.825, 3.728, -7.387], [-5.762, 3.877, -7.668], [-7.669, 11.576, -6.246], [-3.698, 7.727, -6.086], [-7.628, 7.7, -6.209], [0.029, 3.847, -6.003], [-3.921, 3.853, -6.16], [-1.681, 1.729, -8.58], [0.0, 1.927, -4.769], [-7.708, 5.781, -4.769], [-7.708, 9.634, -4.769], [0.0, 5.781, -4.769], [-3.854, 5.781, -4.769], [-5.781, 9.634, -3.406], [-1.927, 5.781, -3.406], [-5.781, 5.781, -3.406], [1.927, 1.927, -3.406], [-1.927, 1.927, -3.406], [-9.634, 7.708, -2.044], [-1.927, 7.708, -2.044], [-5.781, 7.708, -2.044], [1.927, 3.854, -2.044], [-1.927, 3.854, -2.044], [-3.854, 7.708, -0.681], [0.0, 3.854, -0.681], [-3.854, 3.854, -0.681], [-7.708, 7.708, -0.681], [3.854, 3.854, -0.681], [-7.708, 5.781, 0.681], [0.0, 5.781, 0.681], [-3.854, 5.781, 0.681], [-7.708, 9.634, 0.681], [0.0, 1.927, 0.681], [-1.927, 5.781, 2.044], [-9.634, 9.634, 2.044], [-1.927, 1.927, 2.044], [-5.781, 5.781, 2.044], [-5.781, 9.634, 2.044], [-1.927, 7.708, 3.406], [1.927, 3.854, 3.406], [-1.927, 3.854, 3.406], [-5.781, 7.708, 3.406], [-9.634, 7.708, 3.406], [0.0, 3.854, 4.769], [-7.708, 7.708, 4.769], [3.854, 3.854, 4.769], [-3.854, 3.854, 4.769], [-3.854, 7.708, 4.769], [-0.023, 5.789, 6.128], [-7.704, 9.621, 6.115], [-0.029, 1.93, 6.1], [-3.874, 5.79, 6.162], [-7.669, 5.776, 6.162], [1.903, 1.932, 7.418], [-1.946, 1.922, 7.465], [-5.771, 9.578, 7.471], [-1.941, 5.833, 7.508], [-5.762, 5.79, 7.611], [-9.742, 7.704, 8.716], [-1.888, 3.862, 8.786], [1.899, 3.83, 8.825], [-1.941, 7.695, 9.012], [-5.724, 7.746, 8.998], [-7.834, 7.856, 10.007], [-3.758, 3.722, 10.19], [-0.003, 3.804, 10.197], [3.814, 3.864, 10.174], [-3.821, 7.8, 10.853], [0.712, 5.732, 11.562], [-8.198, 9.582, 11.55], [-3.405, 5.494, 11.746], [-0.051, 1.865, 11.74], [-8.05, 6.339, 11.792], [-10.606, 7.205, 12.97], [-5.787, 5.697, 13.026], [-0.771, 4.308, 12.994], [-3.774, 3.536, 13.257], [1.724, 2.388, 13.284], [-4.943, 8.489, 13.375], [-1.563, 1.392, 13.888], [-7.764, 8.02, 13.945], [-2.762, 6.62, 14.032], [-5.904, 9.851, 15.53], [-0.228, 5.913, 15.521], [0.444, 3.356, 15.547], [-8.48, 10.495, 15.535], [-2.169, 3.985, 15.542], [-7.265, 5.314, 15.585], [-10.413, 8.567, 15.558], [-4.692, 4.644, 15.562], [-5.326, 7.226, 15.625], [-1.48, 1.448, 17.161], [-7.882, 7.896, 17.19], [-2.766, 6.587, 17.198], [-7.048, 10.898, 17.756], [-5.758, 5.747, 17.782], [-0.623, 4.444, 17.728], [1.511, 2.315, 18.27], [-4.899, 8.761, 18.285], [-3.618, 3.587, 18.254], [-9.421, 7.485, 19.936], [-4.285, 6.165, 19.919], [0.867, 4.88, 19.91], [-0.42, 0.405, 19.924], [-6.84, 6.834, 19.95], [-1.701, 5.506, 19.876], [-7.471, 9.404, 19.914], [-6.205, 4.252, 19.918], [-1.051, 2.956, 19.907]]}}], "notes_on_the_results": {"notes": ["in cells 1 and 2 the two interfaces together are rich in the semiconductor's anions, as the search could choose among a face's endings and add atoms; a real contact with fewer to draw on could have another barrier", "in 1 of its 2 cells the two crystals have mixed, so the interface isn't abrupt: the barrier there is that of the mixed layer found, and not of the contact's own crystal and face, and the interface energy includes the heat of that reaction, as far as this thin cell and short search let it go", "the search could add or remove atoms at the chemical potentials given, as if from a reservoir, and the interface energy includes what that gained; had the two crystals been their only source, with pure elements left over, the same cells would give 0.66 J/m², or less if those elements reacted in turn"]}, "run_times": ["structure search with the learned potential PET-MAD, 2 runs (108 to 136 atoms): 604 to 761 s each on 16 vCPUs (AMD EPYC, Intel Xeon).", "r²SCAN relaxation in our DFT code, 2 runs (108 to 136 atoms): 184 to 929 s each on 16 vCPUs (Intel Xeon).", "r²SCAN single point in our DFT code (108 atoms): 1,291 s on 16 vCPUs (Intel Xeon).", "r²SCAN single point in our DFT code (136 atoms): 149 s on 16 vCPUs (AMD EPYC)."]}